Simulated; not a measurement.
{"formula": "Pd2Cu2Au7", "space_group": "Immm", "property": "plasma frequency and Fermi velocity", "method": {"name": "r²SCAN", "program": "The DFT code and BoltzTraP2 26.3.1", "known_error": "In our tests on 28 metals, its plasma frequencies missed the measured ones by 13% in the median and were mostly too high, most of all in the magnets Fe and FeSn, at 1.7 and 2.6 times the measured."}, "notes": ["BoltzTraP2 interpolated the bands from 4445 irreducible k-points. The sums over the Fermi surface are at 300 K, without spin–orbit coupling. The plasma frequency is Drude's, unscreened. All electrons are taken to have one mean free path λ, which isn't calculated. Correlations that make electrons heavier are left out."], "values": {"plasma_frequency_eV": 6.1, "rms_fermi_velocity_1e5_m_per_s": 9.08, "resistivity_times_mean_free_path_1e-16_ohm_m2": 12.4, "lowest_plasma_frequency_eV": 5.36, "highest_plasma_frequency_eV": 6.59, "resistivity_times_mean_free_path_along_best_axis_1e-16_ohm_m2": 10.9, "resistivity_times_mean_free_path_along_worst_axis_1e-16_ohm_m2": 15.2}, "structure": {"cell": {"a": 4.607, "b": 8.739, "c": 9.086}, "sites": [["Pd", "4i", 0, 0, 0.2379], ["Cu", "4g", 0, 0.1565, 0], ["Au", "2b", 0, 0.5, 0.5], ["Au", "4h", 0, 0.1652, 0.5], ["Au", "8l", 0, 0.3361, 0.2224]], "relaxed_in": "r²SCAN", "starting_structure": "a calculated one from the Alexandria database"}, "ground_state": {"method": "r²SCAN", "program": "dft", "energy_above_hull_meV_per_atom": 79, "magnetic_order": "none"}, "notes_on_the_results": {"notes": ["The plasma frequency is 6.59 eV along b, 6.27 along a and 5.36 along c, with a root mean square of 6.10. On their own k-mesh, these sums have 0.29 states per eV and atom at the Fermi level.", "The resistivity times λ is 10.9 × 10⁻¹⁶ Ω m² along b, 11.9 along a and 15.2 along c, with a harmonic mean of 12.4."]}, "run_times": {"this_property": ["r²SCAN single point with band energies, 15 runs (11 atoms, 288 k-points): from 13 s (bands at 89 k-points) to 92 s (bands at 741 k-points) on 16 vCPUs (Intel Xeon), summing to 12 min.", "BoltzTraP2, band interpolation and Boltzmann transport, 4 runs (11 atoms, 7 bands): from 9 s (89 irreducible k-points) to 18 s (1,408 irreducible k-points) on 4 vCPUs (AMD EPYC), summing to 49 s.", "BoltzTraP2, band interpolation and Boltzmann transport (11 atoms, 7 bands, 4,445 irreducible k-points): 81 s on 32 vCPUs (Intel Xeon).", "Together these used 4.0 vCPU-hours."]}}